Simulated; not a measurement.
{"formula": "Zr5Fe4Au", "space_group": "P4/mmm", "property": "relaxed structure and formation energy", "method": {"name": "r²SCAN", "program": "dft", "known_error": "On magnetic metals in our tests, it missed measured formation enthalpies by 0.08 eV per atom and volumes by 2% on average. Its competing phases and elements may have used any of our builds. Put on one zero, their energies agreed within 0.13 meV per atom in nine of ten, but about one magnetic run in fifty ended in another state."}, "notes": ["The values with spin–orbit coupling rest on a further run, with no atom moved and the spins started along c. All the others leave it out.", "The hull is built from a list of measured and predicted phases of these elements, in the same method. Most of those were relaxed by a learned potential and then loosely by DFT, which in a few left the potential's cell as it was.", "In our tests the cohesive energies of 22 transition metals missed by 0.4 eV per atom on average, and a compound carries its elements' errors in proportion.", "The states at the Fermi level are averaged over about 0.1 eV.", "A label such as Zr1 counts that element's sites, in the structure's order.", "The formation energy is relative to ω-Zr (lower in r²SCAN than its usual form), ferromagnetic bcc Fe and fcc Au.", "Our list of phases has no other structure of this formula, so none was compared.", "r²SCAN puts the magnetic metals Cr, Fe and Co too low in energy beside many of their compounds, so one that has been made can seem unstable, most of all where that element is among its competing phases. In our tests, the formation energies of CoSb, Co₂P, Zr₂Co, HfCo₂, FeGe, FeSi and Cr₃Si lay about 0.1 to 0.2 eV per atom above measured ones, but those of Pt's alloys with Cr or Fe (CrPt₃, FePt, FePt₃ and Fe₃Pt) lay about as far below.", "r²SCAN can give a metal moments that are too large, or that the real one lacks, and can choose the wrong order."], "values": {"formation_energy_eV_per_atom": -0.144, "energy_above_hull_meV_per_atom": 125, "cohesive_energy_eV_per_atom": 5.2, "band_gap_eV": 0.0, "states_at_fermi_level_per_eV_per_atom": 0.75, "unenhanced_sommerfeld_coefficient_mJ_per_K2_per_mol_of_atoms": 1.76, "density_g_per_cm3": 8.38, "volume_Å3_per_atom": 17.36, "magnetic_order": "antiferromagnetic", "kind_of_order_is_decided_in_this_method": true, "net_moment_μB_per_formula_unit": 0.0, "formation_energy_with_spin_orbit_eV_per_atom": -0.153, "band_gap_with_spin_orbit_eV": 0.0, "states_at_fermi_level_with_spin_orbit_per_eV_per_atom": 0.74, "dimensions_of_bonding": 3, "is_polar": false, "nearest_neighbours_Å": {"Zr–Fe": 2.75, "Zr–Au": 2.98}, "neighbours": {"Zr1": "8 Fe at 2.79 Å and 6 Zr (2 at 3.20 and 4 at 3.24 Å)", "Zr2": "8 Fe (4 at 2.80 and 4 at 2.82 Å) and 6 Zr (1 at 3.17, 1 at 3.20 and 4 at 3.24 Å)", "Zr3": "4 Fe at 2.75 Å, 4 Au at 2.98 Å and 5 Zr (1 at 3.17 and 4 at 3.24 Å)", "Fe1": "8 Zr (4 at 2.79 and 4 at 2.80 Å) and 6 Fe (1 at 3.19, 4 at 3.24 and 1 at 3.26 Å)", "Fe2": "8 Zr (4 at 2.75 and 4 at 2.82 Å) and 5 Fe (4 at 3.24 and 1 at 3.26 Å)", "Au": "8 Zr at 2.98 Å and 4 Au at 3.24 Å"}, "shortest_distances_of_other_pairs_Å": {"Fe–Au": 3.43}, "lowest_mixture_of_other_formulas": [{"formula": "ZrFe2", "space_group": "Fd-3m", "share_of_atoms": 0.6, "formation_energy_eV_per_atom": -0.199, "structure_is_from": "the Materials Project"}, {"formula": "Zr3Au", "space_group": "Pm-3n", "share_of_atoms": 0.4, "formation_energy_eV_per_atom": -0.375, "structure_is_from": "the Materials Project"}], "energy_above_that_mixture_meV_per_atom": 125}, "structure": {"cell": {"a": 3.238, "c": 16.561}, "sites": [["Zr", "1a", 0, 0, 0], ["Zr", "2g", 0, 0, 0.1935], ["Zr", "2g", 0, 0, 0.3847], ["Fe", "2h", 0.5, 0.5, 0.0963], ["Fe", "2h", 0.5, 0.5, 0.2929], ["Au", "1d", 0.5, 0.5, 0.5]], "relaxed_in": "r²SCAN", "before_relaxation": {"source": "a guess, made by putting other elements into a known structure and scaling its cell", "space_group": "P4/mmm", "cell": {"a": 3.212, "c": 16.433}, "sites": [["Zr", "1a", 0, 0, 0], ["Zr", "2g", 0, 0, 0.1962], ["Zr", "2g", 0, 0, 0.3923], ["Fe", "2h", 0.5, 0.5, 0.0981], ["Fe", "2h", 0.5, 0.5, 0.295], ["Au", "1d", 0.5, 0.5, 0.5]]}}, "notes_on_the_results": {"notes": ["DFT reaches this structure both by itself and after a learned potential has taken the relaxation's first steps. No distortion of lower symmetry was looked for, except any that an order of spins or orbitals brings, so the crystal may be unstable against one."]}, "run_times": {"relaxation_and_ground_state": ["The learned potential PET-OMat, first guess at the structure, which DFT may not use (10 atoms): 15 s on 4 vCPUs (AMD EPYC).", "r²SCAN single point, 4 runs (10 atoms, spin-polarised): from 23 s (50 k-points) to 2.2 min (288 k-points, light settings) on 4 vCPUs (AMD EPYC), summing to 3.9 min.", "r²SCAN relaxation, 4 runs (spin-polarised): from 29 s (10 atoms, 288 k-points, 9 steps) to 51 s (20 atoms, 120 k-points, 6 steps) on 16 vCPUs (AMD EPYC), summing to 2.7 min.", "r²SCAN relaxation (10 atoms, 98 k-points, spin-polarised, 5 steps): 27 s on 4 vCPUs (AMD EPYC).", "r²SCAN single point, 11 runs (10 atoms): from 12 s (288 k-points, light settings) to 47 s (484 k-points, spin-polarised) on 4 vCPUs (AMD EPYC), summing to 5.6 min.", "r²SCAN single point, 23 runs (20 atoms, spin-polarised): from 16 s (144 k-points, light settings) to 44 s (242 k-points) on 16 vCPUs (AMD EPYC), summing to 8.8 min.", "r²SCAN single point with band energies (20 atoms, 242 k-points, bands at 108 k-points, spin-polarised): 64 s on 16 vCPUs (AMD EPYC).", "r²SCAN single point with density of states (20 atoms, 81 k-points, 648-point k-mesh for the density of states, spin-polarised): 31 s on 16 vCPUs (AMD EPYC).", "r²SCAN+SOC single point with density of states (20 atoms, 81 k-points, 648-point k-mesh for the density of states): 2.0 min on 16 vCPUs (AMD EPYC).", "Together these used 4.7 vCPU-hours."]}}